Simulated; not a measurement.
{"formula": "Cu3Au2Zn3", "space_group": "Pmmm", "property": "Bader charges", "method": {"name": "r²SCAN, with Bader's analysis of the density", "program": "our DFT code", "known_error": "In our tests on over 100 crystals, our DFT code's and VASP's mean charges of an element differed by 0.01 e in the median, and by about 0.3 e at most, in perchlorates, where our DFT code's match a calculation with all the electrons."}, "notes": ["Sites are numbered by element in the order of the structure's list, and are given only where an element's atoms differ by 0.05 e or more.", "A Bader charge is not an oxidation state: in a salt it's usually smaller, and in an alloy it also counts how the atoms share the space.", "Our own script averages the atoms' charges, and gives any maximum of the density on a bond between two like atoms of a non-metal or metalloid to those atoms.", "Electrons between the atoms, as in an electride, count as an atom's unless the density has a maximum there.", "The values leave out spin–orbit coupling."], "values": {"mean_charges_e": {"Cu": 0.1, "Au": -0.75, "Zn": 0.4}, "charges_of_unlike_sites_e": {"Zn1": 0.38, "Zn2": 0.44, "Zn3": 0.37}, "mean_basin_volumes_Å3": {"Cu": 12.1, "Au": 19.3, "Zn": 11.9}}, "structure": {"cell": {"a": 3.855, "b": 3.84, "c": 7.47}, "sites": [["Cu", "1a", 0, 0, 0], ["Cu", "2s", 0.5, 0, 0.2474], ["Au", "2r", 0, 0.5, 0.2484], ["Zn", "1c", 0, 0, 0.5], ["Zn", "1f", 0.5, 0.5, 0], ["Zn", "1h", 0.5, 0.5, 0.5]], "relaxed_in": "r²SCAN", "starting_structure": "a calculated one from the Alexandria database"}, "ground_state": {"method": "r²SCAN", "program": "our DFT code", "energy_above_hull_meV_per_atom": 15, "magnetic_order": "none"}, "run_times": {"this_property": ["Our DFT code, r²SCAN single point with Bader charges (8 atoms, 800 k-points): 38 s on 4 vCPUs (AMD EPYC)."]}}